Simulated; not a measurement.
{"formula": "Ba2InRhO6", "space_group": "Fm-3m", "property": "optical response and colour of a metal", "method": {"name": "r²SCAN", "program": "dft", "known_error": "In our tests on 21 metals, its reflectance near 633 nm missed the measured one by 4 percentage points in the median, but by 19 to 28 in copper, TiN and AuAl₂, and in an earlier test by 38 in VN."}, "notes": ["The spectrum is that of independent particles, without local fields or spin–orbit coupling. The free electrons' damping isn't calculated, but taken as 0.1 eV. The transitions between bands are smeared by 0.1 eV, and their lifetimes, which would smooth peaks and dips, are left out.", "A reflectance is a flat surface's at normal incidence, and the colour is that of its mirror reflection in daylight. They and ε are means over polarisations. The film is free-standing and has that mean ε, and the sunlight is AM1.5G. The sphere is far smaller than the wavelength, and a value for a range is a mean over photon energy. The dip is the lowest clear local minimum from 390 to 750 nm, and its place is only rough.", "These are the figures of the magnetic order that is given, and can change much with that order. The plasma energy and colour can be far off if the moments are false.", "The lowest plasmon is taken as the first energy at which ε₁ rises through zero with an ε₂ under 2, or under 5 if that zero is sharp. The strongest peak of energy loss can lie far higher.", "The remaining notes are on the crystal's structure and ground state.", "Without a U, r²SCAN can turn an insulating oxide or halide with moments into a metal.", "r²SCAN can give a metal moments that are too large, or that the real one lacks, and can choose the wrong order."], "caution": "The crystal's structure or ground state is in some doubt; see the notes after the results.", "values": {"unscreened_plasma_energy_of_free_electrons_eV": 1.06, "lowest_plasmon_eV": 0.71, "interband_onset_eV": null, "width_of_clear_window_above_plasmon_eV": 0.39, "reflectance_percent": {"450 nm": 17, "550 nm": 19, "633 nm": 23, "650 nm": 24}, "permittivity_at_633_nm": {"ε1": 5.1, "ε2": 4.6}, "dip_in_reflectance": {"wavelength_nm": 490, "reflectance_percent": 13}, "interband_ε2": {"0.5 eV": 1.6, "0.75 eV": 0.1, "1 eV": 0.3, "1.25 eV": 4.5, "1.5 eV": 3.0, "2 eV": 4.5, "3 eV": 2.1, "5 eV": 4.7}, "colour_CIELAB": {"L*": 50, "a*": 7, "b*": 5, "C*": 9}, "sunlight_absorbed_by_an_opaque_piece_percent": 78, "daylight_through_a_10_nm_film_percent": 69, "absorption_of_a_small_sphere_in_water_um2_per_um3": {"400 to 700 nm": 8.8, "700 to 1350 nm": 4.2}, "mean_interband_ε2_from_800_to_2500_nm": 1.7}, "structure": {"cell": {"a": 8.207}, "sites": [["Ba", "8c", 0.25, 0.25, 0.25], ["In", "4a", 0, 0, 0], ["Rh", "4b", 0.5, 0.5, 0.5], ["O", "24e", 0.2605, 0, 0]], "relaxed_in": "r²SCAN", "starting_structure": "a calculated one from the Alexandria database"}, "ground_state": {"method": "r²SCAN", "program": "dft", "energy_above_hull_meV_per_atom": 8, "magnetic_order": "ferromagnetic"}, "notes_on_the_results": {"notes": ["With the transitions between bands, the lowest plasmon lies at 0.71 eV, where the mean ε₁ rises through zero and ε₂, with the free electrons' part, is 0.48.", "Up to 8 eV, the mean ε₂ of the transitions between bands has local peaks of 5.2 at 1.3 eV, 4.6 at 2.0 eV and 4.9 at 4.0 eV. It is already over 1 at 0.3 eV, the lowest energy that is looked at, so no onset is given. But it falls under 1 higher up. Counting only energies below 5 eV, it stays there longest from 0.55 eV, and that stretch ends at 1.10 eV. It stays under 1 from the plasmon up to 1.10 eV, which is a clear window of 0.39 eV.", "Between 0.5 and 5 eV, a small sphere of it in water absorbs with its most prominent peak at 0.60 eV, where its cross-section for each volume is 62 μm² per μm³ and ε is −3.6 + 1.0i. The sphere's plasmon needs ε₁ near −3.5 and a small ε₂.", "The remaining notes are on the crystal's structure and ground state.", "The Rh ions lie on a symmetry axis and, by a rough count from the net moment, may have their d level partly filled. Uniform strains that split it led to no clearly lower state, but no run started from a Jahn–Teller distortion that alternates from ion to ion. So r²SCAN could have missed a gap that needs such a distortion, or an order of the orbitals or charges.", "The ground state leaves out spin–orbit coupling, which is strong on Rh, and can change or remove the moments, and with them the order and any gap."]}, "run_times": {"this_property": ["r²SCAN single point with independent-particle optics (10 atoms, 1,024 k-points, 103 bands, k·p interpolation between the k-points, spin-polarised): 91 s on 4 vCPUs (AMD EPYC)."]}}